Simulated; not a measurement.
{"step": "Ti(CH3C(CH3)O)* → Ti* + CH3C(CH3)O*", "face": "γ-TiAl(110)", "about": "Part of a network of reactions for the thermal atomic layer deposition of TiAl on itself. The slab was cut from the crystal at rev-vdW-DF2's lattice (a = 2.808, c = 4.064 Å), and is 8.4 Å thick, with its lowest 57% of atoms held and Al outermost. Its indices are those of the usual four-atom cell, whose a is √2 times that one. In rev-vdW-DF2 it had the lowest surface energy, by only 1 to 3%, of 8 endings of 5 low-index faces that aren't polar, each in its smallest cell, at chemical potentials midway between those of the film's equilibria with its two neighbouring solids. In rev-vdW-DF2's tests of this slab with Cl, CO and an adatom, a finer k-mesh than the energies' moved an energy of adsorption by up to 0.02 eV (1.3%), a wider cell (where the site was the same) by 0.02 eV (1.4%), and more held layers by 0.09 eV (6.0%), where the percentages are of those energies' mean size. The film is taken to be this form of the crystal, though it may grow in another, or be amorphous. The clean slab has no moment in rev-vdW-DF2, but r²SCAN+rVV10 has a magnetic state that is 5 meV an atom lower, which isn't used.", "method": "Plane-wave PAW DFT in our DFT code. rev-vdW-DF2 made the structures and vibrations, from starts that learned potentials proposed, and r²SCAN+rVV10, optB88-vdW and RPBE are single points on those structures. optB88-vdW is close kin to rev-vdW-DF2, so their agreement shows little, and RPBE has no dispersion, so it binds large fragments too weakly. A star marks what is adsorbed. Each fragment is alone in its cell on a clean face, where a film that grows is crowded and rough. Energies are electronic, with no zero-point energy unless they say so. The slab is Al48Ti36, with its lowest 48 atoms held, in a cell of 1.37 nm² by 27.5 Å, with a dipole correction. Its k-mesh is 2×2 shifted for structures and 3×3 for energies, which are extrapolated from a Gaussian smearing of 0.2 eV. Each energy had a search for lower electronic states. rev-vdW-DF2's also tested for a magnet, and the other methods have spin only where it found one. Wavenumbers are with the slab held still, so by the reduced mass the stretch of a bond to one of its atoms is too low, by up to about half where that atom is much the lighter. Reactants and products are each at their lowest found, and apart, from runs that aren't among those timed here. Atoms count as bonded within 1.22 times the sum of their covalent radii plus 0.1 Å, and hollows of different stacking aren't told apart.", "search": "The learned potential PET-MAD began 18 scans and 40 guesses with the bonds half made, and refined the lowest, which it also tried at 24 other places. Another learned potential climbed from 32 copies of the lowest tops. DFT tried 3 of the lowest paths, and a lower one may exist. Moves between sites and conformers are taken to be faster than the step. One calculator jumped between all these structures, which is the likely cause of any warning on its trajectory's energy.", "known_errors": ["Against 15 barriers of small molecules on Ru, Rh, Ir and NiAl, derived from measurements (three are those of functionals that match molecular beams, one of them RPBE), the mean absolute error was 0.41 eV (46% of the mean size) in rev-vdW-DF2, 0.50 (55%) in r²SCAN+rVV10, 0.35 (39%) in optB88-vdW and 0.16 (18%) in RPBE. On average rev-vdW-DF2 put the 7 from the gas 0.56 eV (77%) too low, the 5 splittings on the surface 0.29 eV (31%) too low and the 3 recombinations 0.28 eV (22%) too high. In rev-vdW-DF2, 29 differences between them of over 0.2 eV (0.87 on average) were 58% off, and 86% had the right sign. So rev-vdW-DF2 missed our pass mark (0.2 eV and 25%, with differences under 50% off and 85% right in sign). RPBE met it. Trends between faces are barely tested. No measured case had a halogen, a precursor or a large ligand, or was on Mo or a silicide.", "In all 26 whole reactions that were checked against tabulated enthalpies (of metal halides, carbonyls and RuO₄), all four methods put the way from the gaseous precursor to the film too far uphill, by a mean 1.6 to 1.9 eV a molecule (47% to 57% of the mean size). Their spread doesn't show this error, and how it's shared among the steps is unknown.", "A random 162 steps were searched again on PET-MAD alone, about three times as hard and from another seed. In rev-vdW-DF2 its top was over 0.1 eV lower (about 14% of a typical barrier) in 24, and that much higher in 11. Only 10 of the lower ones were converged saddles that lead to the products, and those were at most 0.5 eV lower.", "As a test of the program alone, VASP made r²SCAN+rVV10 single points on the same structures for 1099 steps of smaller fragments without spin. Its barriers differed from our DFT code's by a mean 0.004 eV (0.6% of their mean size), and by at most 0.03."], "outcome": "The top is a saddle that was converged on DFT's forces, with a negative curvature along its mode. DFT relaxations from its two sides gave the structures before and after it. Those could stop at 0.05 eV/Å, so either may be a shelf and no true minimum.", "top_above_the_reactants_eV": {"rev-vdW-DF2": 1.69, "r²SCAN+rVV10": 1.91, "optB88-vdW": 1.59, "RPBE": 1.63, "range": "0.32 eV, 19% of their mean size (0.32 eV without RPBE)"}, "reaction_energy_eV": {"rev-vdW-DF2": 0.77, "r²SCAN+rVV10": 0.94, "optB88-vdW": 0.67, "RPBE": 1.03, "range": "0.36 eV, 42% of their mean size (0.27 eV without RPBE)", "signs": "agree"}, "rates": {"about": "By transition-state theory, at kT/h over the highest in free energy of the top and the two sides, with no tunnelling, diffusion or count of equivalent paths. Where two fragments meet, a constant is per site, and is to be multiplied by both coverages. The adsorbate's atoms vibrate harmonically on a rigid slab, with imaginary modes and those under 50 cm⁻¹ raised to that, which understates the entropy of what is loosely bound.", "°C": [200, 300, 400], "forward": {"rev-vdW-DF2_zero_point_change_to_the_top_eV": -0.03, "rev-vdW-DF2_prefactor_over_the_top_at_300_°C_per_s": "9.1e+12", "log10_rate_constant_per_s": {"rev-vdW-DF2": [-4.7, -1.6, 0.6], "r²SCAN+rVV10": [-7.1, -3.6, -1.1], "optB88-vdW": [-3.7, -0.7, 1.3], "RPBE": [-4.1, -1.1, 1.0], "range": [3.4, 2.9, 2.4], "range_without_RPBE": [3.4, 2.9, 2.4]}}, "backward": {"rev-vdW-DF2_zero_point_change_to_the_top_eV": -0.01, "rev-vdW-DF2_prefactor_over_the_top_at_300_°C_per_s": "7.5e+12", "log10_rate_constant_per_s": {"rev-vdW-DF2": [3.1, 4.8, 6.0], "r²SCAN+rVV10": [2.6, 4.4, 5.7], "optB88-vdW": [3.2, 4.9, 6.1], "RPBE": [6.6, 7.7, 8.5], "range": [4.0, 3.3, 2.8], "range_without_RPBE": [0.6, 0.5, 0.4]}}}, "in_rev-vdW-DF2": {"apart": {"Ti(CH3C(CH3)O)*": "Ti to 4 Al and 1 Ti; C to 1 Al; O to 1 Al", "Ti*": "Ti to 4 Al and 1 Ti", "CH3C(CH3)O*": "C to 1 Al; O to 1 Al and 2 Ti"}, "along_the_path": {"before": {"eV_against_the_top_on_the_structures_mesh": -1.26, "parting_Ti1–O11_Å": 1.96, "bonded": "Ti to 4 Al and 2 Ti; C to 1 Al; O to 1 Al"}, "top": {"eV_against_the_top_on_the_structures_mesh": 0.0, "parting_Ti1–O11_Å": 3.67, "bonded": "Ti to 4 Al and 1 Ti; C to 1 Al; O to 1 Al"}, "after": {"eV_against_the_top_on_the_structures_mesh": -0.23, "parting_Ti1–O11_Å": 4.06, "bonded": "Ti to 4 Al and 2 Ti; C to 1 Al; O to 1 Al and 1 Ti"}}, "at_the_top": {"bonds_to_the_slab_Å": {"Ti1–Ti(s)": [2.45], "Ti1–Al(s)": [2.71, 2.77, 2.77, 2.79], "C6–Al(s)": [2.04], "O11–Al(s)": [1.77]}, "own_bonds_Å": {"C2–C6": 1.52, "C6–C7": 1.52, "C6–O11": 1.46}, "bader_charge_e": -1.02, "bader_charges_e": {"Ti1": 0.52, "C2": 0.02, "C6": -0.12, "C7": 0.0, "O11": -1.32}, "work_function_eV": {"clean": 4.29, "with_it": 4.05}, "d_band_centre_of_the_bonded_atoms_when_clean_eV": 1.13, "moment_of_the_cell_μB": 0.65, "largest_move_of_a_slab_atom_Å": 0.28, "wavenumbers_cm-1": "60i 82 116 138 168 186 189 201 243 275 298 399 475 572 799 897 910 967 1060 1129 1136 1318 1344 1407 1413 1422 1437 2821 2888 2892 2960 2975 2991", "structure_Å": "Ti1 0.00 0.00 1.08; C2 3.22 4.12 2.90; H3 4.13 4.42 2.37; H4 2.79 5.02 3.37; H5 3.51 3.41 3.70; C6 2.22 3.46 1.96; C7 0.98 3.03 2.73; H8 0.46 3.89 3.19; H9 1.26 2.32 3.53; H10 0.24 2.55 2.05; O11 2.86 2.29 1.39; Ti(s) 0.05 0.12 -1.37; Al(s) 2.19 -1.34 0.01; Al(s) -2.13 -1.30 0.03; Al(s) 2.20 1.35 0.04; Al(s) -2.08 1.49 0.02; Al(s) 1.95 4.47 0.21"}}, "doubts": ["Some of these results are doubtful; see the notes after them."], "notes_on_the_results": {"doubts": ["Ti(CH3C(CH3)O)* has a moment, but r²SCAN+rVV10 would make the whole slab a magnet. So that method ran without spin, and its energy includes rev-vdW-DF2's change with spin, of -0.00 eV.", "Ti(CH3C(CH3)O)* has a moment in RPBE that differs from rev-vdW-DF2's by over 2 μB, so that energy may include the slab's own magnetism.", "Ti* has a moment, but r²SCAN+rVV10 would make the whole slab a magnet. So that method ran without spin, and its energy includes rev-vdW-DF2's change with spin, of -0.03 eV.", "The top has a moment, but r²SCAN+rVV10 would make the whole slab a magnet. So that method ran without spin, and its energy includes rev-vdW-DF2's change with spin, of -0.05 eV.", "The top has a moment in RPBE that differs from rev-vdW-DF2's by over 2 μB, so that energy may include the slab's own magnetism."]}, "run_times": ["a search for a fragment's poses with the learned potential PET-MAD (95 atoms): 1,043 s on 16 vCPUs (AMD EPYC).", "a search for a step's saddles with the learned potential PET-MAD (95 atoms): 3,213 s on 16 vCPUs (Intel Xeon).", "rev-vdW-DF2 search for a saddle and its ends in our DFT code, with the learned potential PET-MAD choosing the steps (95 atoms): 2,082 s on 16 vCPUs (Intel Xeon).", "rev-vdW-DF2 relaxation of a slab in our DFT code (84 atoms): 24 s on 16 vCPUs (AMD EPYC).", "rev-vdW-DF2 single point on a slab in our DFT code, with a search for lower electronic states, 4 runs (84 to 95 atoms): 22 to 413 s each on 16 vCPUs (AMD EPYC, Intel Xeon).", "r²SCAN+rVV10 single point on a slab in our DFT code, with a search for lower electronic states, 2 runs (84 to 95 atoms): 122 to 249 s each on 16 vCPUs (AMD EPYC, Intel Xeon).", "optB88-vdW single point on a slab in our DFT code, with a search for lower electronic states, 2 runs (84 to 95 atoms): 37 to 312 s each on 16 vCPUs (AMD EPYC).", "RPBE single point on a slab in our DFT code, with a search for lower electronic states, 2 runs (84 to 95 atoms): 27 to 688 s each on 16 vCPUs (AMD EPYC, Intel Xeon).", "searches for saddles and their ends with a learned potential, and not DFT (95 atoms): 23 s on one shared H100.", "rev-vdW-DF2 force constants of an adsorbate by finite differences in our DFT code, 2 runs (95 atoms): 807 to 1,049 s each on 16 vCPUs (AMD EPYC)."]}